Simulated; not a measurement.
{"formula": "BaAg2ZrF8", "space_group": "P2/m", "property": "band gap", "method": {"name": "HSE06, without phonons or spin–orbit coupling, but for the values that name the coupling", "program": "dft", "known_error": "In our tests on ten ionic halides to which it gave 4 to 6 eV, HSE06 was 1.1 to 2.6 eV narrower than the measured band gap."}, "notes": ["Coordinates of k are in the reciprocal axes of the conventional cell."], "structure": {"cell": {"a": 4.416, "b": 7.892, "c": 5.602, "beta": 95.54}, "sites": [["Ag", "2i", 0, 0.247, 0], ["Ba", "1g", 0.5, 0, 0.5], ["Zr", "1h", 0.5, 0.5, 0.5], ["F", "2m", 0.0205, 0, 0.7549], ["F", "2n", 0.1058, 0.5, 0.284], ["F", "4o", 0.399, 0.3045, 0.7149]], "relaxed_in": "r²SCAN", "starting_structure": "a calculated one from the Alexandria database"}, "values": {"band_gap_eV": 4.42, "gap_type": "direct", "valence_top_at": "Γ", "conduction_bottom_at": "Γ", "least_direct_gap_eV": 4.42, "band_gap_with_spin_orbit_eV": 4.35}, "ground_state": {"method": "r²SCAN", "program": "dft", "energy_above_hull_meV_per_atom": 98, "band_gap_eV": 2.92, "magnetic_order": "none"}, "notes_on_the_results": {"notes": ["The valence bands are as high at the zone-boundary point k = (0.5, 0, 0), to within 0.01 eV.", "The gap with spin–orbit coupling is HSE06's, less the 0.07 eV that the coupling takes from the gap in r²SCAN on this structure."]}, "run_times": {"this_property": ["HSE06 single point with band energies (12 atoms, 48 k-points, bands at 4 k-points): 21 s on 16 vCPUs (AMD EPYC).", "r²SCAN+SOC single point with band energies (12 atoms, 48 k-points, with a search for the band edges over many further k-points): 10 s on 16 vCPUs (AMD EPYC).", "Together these used 8.3 vCPU-minutes.", "Of these, the runs added for a study of the band edges with spin–orbit coupling (methods run: r²SCAN+SOC) used 2.7 vCPU-minutes.", "A calculation may also rest on runs that weren't added for it."]}}